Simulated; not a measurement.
{"formula": "TiNiIrGa", "space_group": "F-43m", "property": "Mössbauer parameters", "of": {"nucleus": "193Ir"}, "method": {"name": "r²SCAN", "program": "dft", "known_error": "These runs use the DFT code's usual PAW data, as the ground state did."}, "notes": ["The hyperfine field rests on the calculated magnetic order, leaves out its orbital and dipolar parts, which can be as large, and isn't given as a value. It has hardly been tested at this nucleus, and may be several times off.", "Spin–orbit coupling is left out, which can move the gradients at and beside Ir. In our tests it moved some heavy elements' by next to nothing, and Bi's in Bi₂Se₃ by over half.", "The gradients are those of the magnetic state, whose order, uneven filling of the orbitals or slight distortion can give a site a gradient or an asymmetry that the structure's symmetry forbids.", "The remaining notes are on the crystal's structure and ground state.", "The ground state's two gaps alone don't show whether spin–orbit coupling has inverted the bands.", "r²SCAN can choose the wrong magnetic order, or give one to a crystal that really has none."], "caution": "The crystal's structure or ground state is in some doubt; see the notes after the results.", "values": {"sites": {"Ir": {"isomer_shift_mm_per_s": 0.94, "quadrupole_splitting_mm_per_s": 0.15, "Vzz_1e21_V_per_m2": 0.99, "asymmetry": 0, "Vzz_axis": "along ⟨111⟩ (along its bonds to Ga and Ti)", "contact_hyperfine_field_T": null}}}, "structure": {"cell": {"a": 6.008}, "sites": [["Ti", "4a", 0, 0, 0], ["Ni", "4c", 0.25, 0.25, 0.25], ["Ir", "4d", 0.75, 0.75, 0.75], ["Ga", "4b", 0.5, 0.5, 0.5]], "relaxed_in": "r²SCAN", "starting_structure": "a calculated one from the Open Quantum Materials Database"}, "ground_state": {"method": "r²SCAN", "program": "dft", "energy_above_hull_meV_per_atom": 15, "magnetic_order": "antiferromagnetic"}, "notes_on_the_results": {"notes": ["The parameters are for atoms at rest. Velocities are for the γ ray of 73 keV. The splitting has the sign of eQVzz, for the ground level's tabulated quadrupole moment Q of +751 mb (Stone, IAEA, INDC(NDS)-0833, 2021).", "At Ir the calculation gives a contact hyperfine field of size 1.6 T.", "By Löwdin's projections in the DFT code, Ir's d orbitals hold 8.07 electrons, and dxy + dx²−y² − (dxz + dyz)/2 − dz² is 0.00, with z along the axis of Vzz. These counts move charge from anions to cations, so they compare only between sites with like neighbours, and to about 0.03 electron. A positive imbalance makes Vzz more positive, but uneven p orbitals, which aren't counted, often outweigh it.", "The isomer shift is against Ir metal, from the density at the nucleus by a straight line that is fitted to the measured shifts of 7 sites. So few sites make the known error itself unsure, and five of them are complex ions, which we calculated in salts of our own choice.", "The structure's symmetry would allow no gradient at Ir, but the magnetic order, or a distortion too slight to be shown, breaks that symmetry.", "The remaining notes are on the crystal's structure and ground state.", "Calculated moments can open a gap as narrow as this crystal's in one that is really a metal, as r²SCAN's do in TaSe₂, though a real gap may also be wider."]}, "run_times": {"this_property": ["r²SCAN single point with electric field gradients (8 atoms, 392 k-points, spin-polarised): 77 s on 4 vCPUs (Intel Xeon).", "r²SCAN single point (8 atoms, 392 k-points, spin-polarised): 39 s on 4 vCPUs (AMD EPYC).", "Together these used 7.7 vCPU-minutes."]}}